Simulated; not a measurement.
{"formula": "CoNiCu", "space_group": "P4/nmm", "property": "optical response and colour of a metal", "method": {"name": "r²SCAN", "program": "dft", "known_error": "In our tests on 21 metals, its reflectance near 633 nm missed the measured one by 4 percentage points in the median, but by 19 to 28 in copper, TiN and AuAl₂, and in an earlier test by 38 in VN."}, "notes": ["The spectrum is that of independent particles, without local fields or spin–orbit coupling. The free electrons' damping isn't calculated, but taken as 0.1 eV. The transitions between bands are smeared by 0.1 eV, and their lifetimes, which would smooth peaks and dips, are left out.", "A reflectance is a flat surface's at normal incidence, and the colour is that of its mirror reflection in daylight. They and ε are means over polarisations. The film is free-standing and has that mean ε, and the sunlight is AM1.5G. The sphere is far smaller than the wavelength, and a value for a range is a mean over photon energy.", "r²SCAN puts the filled d bands of Cu too high, so any transitions from them begin too low, in a true metal by some tenths of an eV. These are the figures of the magnetic order that is given, and can change much with that order. The plasma energy and colour can be far off if the moments are false.", "The lowest plasmon is taken as the first energy at which ε₁ rises through zero with an ε₂ under 2, or under 5 if that zero is sharp. The strongest peak of energy loss can lie far higher. Over 8 eV ε₁ often grazes zero, so the plasmon can be many eV wide, and another zero could have counted. Its energy hasn't been tested against measurement.", "The remaining notes are on the crystal's structure and ground state.", "r²SCAN puts the magnetic metals Cr, Fe and Co too low in energy beside many of their compounds, so one that has been made can seem unstable, most of all where that element is among its competing phases.", "r²SCAN can give a metal moments that are too large, or that the real one lacks, and can choose the wrong order."], "caution": "The crystal's structure or ground state is in some doubt; see the notes after the results.", "structure": {"origin_choice": 2, "cell": {"a": 2.495, "c": 10.472}, "sites": [["Co", "2c", 0.25, 0.25, 0.0824], ["Ni", "2c", 0.25, 0.25, 0.7562], ["Cu", "2c", 0.25, 0.25, 0.4138]], "relaxed_in": "r²SCAN", "starting_structure": "a calculated one from the Alexandria database"}, "values": {"unscreened_plasma_energy_of_free_electrons_eV": 6.61, "least_unscreened_plasma_energy_over_polarisations_eV": 6.36, "polarisation_of_plasmon_and_onset": "none, as they are those of the mean ε", "lowest_plasmon_eV": 11.31, "interband_onset_eV": null, "reflectance_percent": {"450 nm": 61, "550 nm": 68, "633 nm": 67, "650 nm": 68}, "permittivity_at_633_nm": {"ε1": -12, "ε2": 21}, "interband_ε2": {"0.5 eV": 62, "0.75 eV": 57, "1 eV": 40, "1.25 eV": 34, "1.5 eV": 28, "2 eV": 20, "3 eV": 12, "5 eV": 4.4}, "plasmonic_quality_−ε1/ε2_at_633_nm": 0.58, "colour_CIELAB": {"L*": 86, "a*": -2, "b*": 5, "C*": 6}, "sunlight_absorbed_by_an_opaque_piece_percent": 28, "daylight_through_a_10_nm_film_percent": 22, "width_of_hyperbolic_range_eV": 0.0, "absorption_of_a_small_sphere_in_water_um2_per_um3": {"400 to 700 nm": 16, "700 to 1350 nm": 3.3}, "mean_interband_ε2_from_800_to_2500_nm": 44}, "ground_state": {"method": "r²SCAN", "program": "dft", "energy_above_hull_meV_per_atom": 36, "magnetic_order": "ferromagnetic", "kind_of_order_is_decided_in_this_method": false}, "notes_on_the_results": {"notes": ["The free electrons' plasma energy is 6.61 eV (6.7 across c and 6.4 along c). The mean ε₁ first rises through zero at 10.15 eV, but with an ε₂ of 2.2 that is too damped to count as a plasmon. With such a loss a zero counts only if its width is under a fifth of its energy, and this one's width is more than that energy. The lowest zero that is sharp, or has little loss, is the plasmon at 11.31 eV.", "Up to 8 eV, the mean ε₂ of the transitions between bands has a local peak of 5.6 at 6.4 eV. It is already over 1 at 0.3 eV, the lowest energy that is looked at, so no onset is given. A clear window, in which it stays under 1 just above the plasmon, is looked for only where the plasmon lies under 5 eV.", "At 633 nm, depending on the polarisation, it reflects 68% across c and 66% along c, a contrast of 2 points.", "Between 0.5 and 5 eV, a small sphere of it in water absorbs with its most prominent peak at 4.78 eV, where its cross-section for each volume is 106 μm² per μm³ and ε is −2.2 + 4.4i for the polarisation that absorbs most. The sphere's plasmon needs ε₁ near −3.5 and a small ε₂.", "The remaining notes are on the crystal's structure and ground state.", "The magnetic order is undecided, since the lowest states are too close to rank with confidence."]}, "run_times": {"this_property": ["r²SCAN single point with independent-particle optics (6 atoms, 1,568 k-points, 784-point k-mesh for the optics, 102 bands, k·p interpolation between the k-points, spin-polarised): 2.7 min on 4 vCPUs (AMD EPYC)."]}}